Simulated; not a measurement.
{"step": "CH3CH(CH3)OH* → CH3CH(CH3)O* + H*", "covered_by": "CH2CHCHCH2*, 2 in the cell, or 2.0 a nm²", "face": "Ru(0001)", "about": "Part of a network of reactions for the thermal atomic layer deposition of Ru on itself. The slab was cut from the crystal at rev-vdW-DF2's lattice (a = 2.711, c = 4.276 Å), and is 6.4 Å thick, with its lowest 50% of atoms held. In rev-vdW-DF2's tests of this slab with Cl, CO and an adatom, a finer k-mesh than the energies' moved an energy of adsorption by up to 0.01 eV (0.5%), a wider cell (where the site was the same) by 0.01 eV (0.6%), and more held layers by 0.07 eV (3.3%), where the percentages are of those energies' mean size.", "method": "Plane-wave PAW DFT in our DFT code. rev-vdW-DF2 made the structures and vibrations, from starts that learned potentials proposed, and r²SCAN+rVV10, optB88-vdW and RPBE are single points on those structures. optB88-vdW is close kin to rev-vdW-DF2, so their agreement shows little. RPBE has no dispersion, so it binds large fragments too weakly, to the slab and to each other. A star marks what is adsorbed. Energies are electronic, with no zero-point energy unless they say so. PET-MAD ran with D3 dispersion. The slab is Ru64, with its lowest 32 atoms held, in a cell of 1.02 nm² by 25 Å, with a dipole correction. Its k-mesh is 2×2 shifted for structures and 3×3 shifted for energies, which are extrapolated from a Gaussian smearing of 0.2 eV. Each energy had a search for lower electronic states. rev-vdW-DF2's also tested for a magnet, and the other methods have spin only where it found one. In a bond or a structure the slab's atoms are marked (s) and the layer's (l), and z is from the slab's highest atom under the layer alone. Atoms count as bonded within 1.22 times the sum of their covalent radii plus 0.1 Å, and hollows of different stacking aren't told apart. Wavenumbers are with the slab held still, so by the reduced mass the stretch of a bond to one of its atoms is too low, by up to about half where that atom is much the lighter. The layer is held still too, so the stretch of a heavy atom's bond to one of its light atoms can be several times too low. The layer's copies are spectators, and whatever the equation names is added to them. Every structure has that same count, which stay whole on the slab but are arranged anew, and its energy is taken against the layer alone, as its own search arranged it, which needn't be the lowest way. What is added can squeeze the spectators into the rest of a small cell, which can cost more than on a wide face at this coverage. Only a metal atom that is added, bare or in a complex, may bond to spectators, and not if one of its ligands is their like. Any other bond to one counts as another species, and so as another step. Whether such a layer would form, or last at a process's temperature, isn't tested here. Each reactant and product is at its lowest found, in a cell of its own with the whole layer.", "the_layer_alone_in_rev-vdW-DF2": {"copies_by_their_bonds": {"C to 1 Ru (×2); C to 2 Ru; C to 3 Ru": 2}}, "search": "The learned potential PET-MAD began 18 scans and 40 guesses with the bonds half made, tried tops in 64 further arrangements of the spectators, and refined the lowest. DFT tried 3 of its lowest paths, and a lower one may exist. Moves between sites, of the spectators too, are taken to be faster than the step.", "known_errors": ["Against 15 barriers of small molecules on Ru, Rh, Ir and NiAl, derived from measurements (three are those of functionals that match molecular beams, one of them RPBE), the mean absolute error was 0.41 eV (46% of the mean size) in rev-vdW-DF2, 0.50 (55%) in r²SCAN+rVV10, 0.35 (39%) in optB88-vdW and 0.16 (18%) in RPBE. On average rev-vdW-DF2 put the 7 from the gas 0.56 eV (77%) too low, the 5 splittings on the surface 0.29 eV (31%) too low and the 3 recombinations 0.28 eV (22%) too high. In rev-vdW-DF2, 29 differences between them of over 0.2 eV (0.87 on average) were 58% off, and 86% had the right sign. So rev-vdW-DF2 missed our pass mark (0.2 eV and 25%, with differences under 50% off and 85% right in sign). RPBE met it. Trends between faces are barely tested. No measured case had a halogen, a precursor or a large ligand, or was on Mo or a silicide.", "That check is of clean faces. Among spectators only two values were checked, water's binding among O on Ru and CO's barrier to burning among O on Rh (with 0.44 of a layer, against the measured 0.5), and the mean absolute error was 0.18 eV (20% of the mean size) in rev-vdW-DF2, 0.33 (37%) in r²SCAN+rVV10, 0.18 (21%) in optB88-vdW and 0.27 (30%) in RPBE. These are too few for a pass.", "A lower arrangement may exist. A fragment that is no step's reactant has seldom had such a start.", "Of 161 random states and tops on covered faces, a search twice as long from another seed found one lower by over 0.1 eV for 29 (18%), by 1.12 eV at most, and only a higher one for 25. It found one for 1 of the 2 that had none.", "In 14 random cases with no spin in the narrower cells, VASP's r²SCAN+rVV10 gave the saddles' heights over their two ends within 0.008 eV of this program's on average (1.0% of their mean size), and 0.04 eV at worst."], "outcome": "The top is a saddle that was converged on DFT's forces, with a negative curvature along its mode. DFT relaxations from its two sides gave the structures before and after it. Those could stop at 0.05 eV/Å, so either may be a shelf and no true minimum.", "top_above_the_reactants_eV": {"covered": {"rev-vdW-DF2": 0.52, "r²SCAN+rVV10": 0.56, "optB88-vdW": 0.56, "RPBE": 0.71, "range": "0.19 eV, 32% of their mean size (0.04 eV without RPBE)"}, "clean": {"rev-vdW-DF2": 0.7, "r²SCAN+rVV10": 0.75, "optB88-vdW": 0.75, "RPBE": 0.87}}, "top_above_the_free_molecule_eV": {"covered": {"rev-vdW-DF2": -0.19, "r²SCAN+rVV10": -0.27, "optB88-vdW": -0.27, "RPBE": 0.98, "range": "1.25 eV, 292% of their mean size (0.08 eV without RPBE)", "signs": "differ, but only by RPBE's"}, "clean": {"rev-vdW-DF2": -0.22, "r²SCAN+rVV10": -0.36, "optB88-vdW": -0.22, "RPBE": 0.84}}, "rise_of_the_top_from_the_clean_face_eV": {"rev-vdW-DF2": 0.02, "r²SCAN+rVV10": 0.09, "optB88-vdW": -0.06, "RPBE": 0.13, "range": "0.19 eV, of values near zero (0.15 eV without RPBE)", "signs": "differ"}, "rates": {"about": "By transition-state theory, at kT/h over the highest in free energy of the top and the two sides, with no tunnelling, diffusion or count of equivalent paths. Where two fragments meet, a constant is per site, and is to be multiplied by both coverages. The adsorbate's atoms vibrate harmonically on a rigid slab, with imaginary modes and those under 50 cm⁻¹ raised to that, which understates the entropy of what is loosely bound. They leave out the layer's own vibrations and the entropy of its arrangements. The products apart have no energy here, so no rise to them is counted.", "°C": [200, 300, 400], "forward": {"rev-vdW-DF2_zero_point_change_to_the_top_eV": -0.23, "rev-vdW-DF2_prefactor_over_the_top_at_300_°C_per_s": "4.2e+12", "log10_rate_constant_per_s": {"rev-vdW-DF2": [9.4, 10.1, 10.5], "r²SCAN+rVV10": [9.0, 9.7, 10.2], "optB88-vdW": [9.0, 9.7, 10.2], "RPBE": [7.4, 8.4, 9.1], "range": [2.0, 1.7, 1.4], "range_without_RPBE": [0.4, 0.4, 0.3]}}, "from_the_gas": {"about": "Of an ideal gas that is trapped at every collision, and then either leaves or takes this step, on 15 sites a nm². It assumes a free way to where the path begins, which may be a ready hole in the layer, so the real chance may be orders of magnitude lower.", "collisions_per_site_and_s_at_10_Pa": [10000.0, 9500.0, 8700.0], "log10_chance_per_collision_if_the_way_in_is_free": {"rev-vdW-DF2": [-0.4, -0.9, -1.2], "r²SCAN+rVV10": [-0.1, -0.4, -0.7], "optB88-vdW": [-0.1, -0.4, -0.7], "RPBE": [-12.7, -11.1, -9.9], "range": [12.6, 10.7, 9.2], "range_without_RPBE": [0.3, 0.5, 0.5]}}}, "in_rev-vdW-DF2": {"apart": {"CH3CH(CH3)OH*": "O to 1 Ru", "H*": "H to 3 Ru"}, "along_the_path": {"before": {"eV_against_the_top_on_the_structures_mesh": -0.52, "parting_O11–H12_Å": 0.99, "bonded": "O to 1 Ru"}, "top": {"eV_against_the_top_on_the_structures_mesh": 0.0, "parting_O11–H12_Å": 1.42, "bonded": "O to 1 Ru; H to 1 Ru"}, "after": {"eV_against_the_top_on_the_structures_mesh": -0.97, "parting_O11–H12_Å": 2.96, "bonded": "O to 2 Ru; H to 3 Ru"}}, "at_the_top": {"bonds_to_the_slab_Å": {"O11–Ru(s)": [2.17], "H12–Ru(s)": [1.92]}, "own_bonds_Å": {"C1–C5": 1.52, "C5–C7": 1.52, "C5–O11": 1.43}, "bader_charge_e": -0.4, "bader_charges_e": {"C1": 0.02, "C5": 0.5, "C7": 0.01, "O11": -0.98}, "work_function_eV": {"the_layer_alone": 3.98, "with_it": 3.9}, "wavenumbers_cm-1": "1100i 58 64 97 140 172 213 227 282 380 419 517 567 810 871 886 909 918 1084 1113 1140 1269 1283 1332 1348 1406 1417 1428 1440 2581 2871 2930 2960 2996 3003 3007", "to_the_nearest_spectators_Å": ["H3–H(l) 2.36", "H3–H(l) 2.44"], "structure_Å": "C1 0.00 0.00 3.99; H2 -0.26 -0.88 4.60; H3 -0.93 0.42 3.57; H4 0.46 0.76 4.65; C5 0.97 -0.38 2.88; H6 0.46 -1.14 2.22; C7 2.26 -1.00 3.39; H8 2.91 -1.28 2.54; H9 2.05 -1.91 3.98; H10 2.80 -0.28 4.03; O11 1.26 0.78 2.10; H12 0.15 1.13 1.30; Ru(s) 1.60 0.58 -0.03; Ru(s) -1.12 0.61 -0.05; H(l) -2.01 2.27 2.60; H(l) -2.80 -0.80 2.59"}}, "notes": ["In RPBE the reactant lies above the free molecule at this structure, so barriers and rates from that state mean little there."], "doubts": ["The barrier to getting through the layer from the gas has no estimate here, and may be what limits this step."], "run_times": ["a search for a fragment's layers with the learned potential PET-MAD (124 atoms): 1,649 s on 16 vCPUs (AMD EPYC).", "anneals by molecular dynamics, and relaxations with a learned potential, and not DFT (84 atoms): 85 s on one shared H100.", "relaxations with a learned potential, and not DFT (84 atoms): 1 s on one shared H100.", "rev-vdW-DF2 relaxation of a slab in our DFT code, 4 runs (84 atoms): 66 to 121 s each on 16 vCPUs (AMD EPYC).", "rev-vdW-DF2 single point on a slab in our DFT code, with a search for lower electronic states, 3 runs (84 to 96 atoms): 29 to 374 s each on 16 vCPUs (AMD EPYC).", "a search for a fragment's poses with the learned potential PET-MAD (76 atoms): 499 s on 16 vCPUs (AMD EPYC).", "a search for a step's saddles with the learned potential PET-MAD, 2 runs (76 to 96 atoms): 383 to 1,439 s each on 16 vCPUs (AMD EPYC, Intel Xeon).", "a search for a fragment's poses among spectators with the learned potential PET-MAD (96 atoms): 352 s on 16 vCPUs (AMD EPYC).", "rev-vdW-DF2 search for a saddle and its ends in our DFT code, with the learned potential PET-MAD choosing the steps (96 atoms): 1,024 s on 16 vCPUs (Intel Xeon).", "r²SCAN+rVV10 single point on a slab in our DFT code, with a search for lower electronic states, 2 runs (84 to 96 atoms): 136 to 228 s each on 16 vCPUs (AMD EPYC, Intel Xeon).", "optB88-vdW single point on a slab in our DFT code, with a search for lower electronic states, 2 runs (84 to 96 atoms): 49 to 54 s each on 16 vCPUs (AMD EPYC).", "RPBE single point on a slab in our DFT code, with a search for lower electronic states, 2 runs (84 to 96 atoms): 37 to 135 s each on 16 vCPUs (AMD EPYC, Intel Xeon).", "rev-vdW-DF2 force constants of an adsorbate by finite differences in our DFT code, 2 runs (96 atoms): 478 to 539 s each on 16 vCPUs (AMD EPYC)."]}